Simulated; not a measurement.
{"formula": "GaAs", "space_group": "F-43m", "property": "point defect", "of": {"defect": "Cu on Ga's site"}, "method": {"name": "r²SCAN supercell at one k-point, searched from several starting structures in PBEsol, corrected for its size, and set against HSE06's band edges, with the energies of the states that are stable or nearly so from a larger supercell of 128 atoms", "program": "VASP 6.6.1, with our DFT code for the band edges and the permittivity, and pydefect 0.10.1 for the correction", "known_error": "This sort of defect wasn't checked systematically, but donors' levels deeper than 0.1 eV were 0.4 eV from measured ones on average, and anion vacancies' 0.6 eV; formation energies were 0.5 eV off for Schottky and Frenkel pairs, nearly all in halides, and a like calculation of neutral oxygen vacancies was 0.8 eV off; those tests had no larger supercell. This method failed a later check on 3d metals on a host atom's site, though it would have passed without the cases in Ge. It missed 8 of 35 measured levels, and we allowed at most a fifth. With each missed one put at a band edge, it was off by 19% of the gap on average, and a guess of mid-gap by 23%. That leaves out 10 more, which it hadn't been run for. Of the 19 in hosts other than Ge it missed 1, and was off by 10%, against that guess's 24%."}, "notes": ["Only the nearest neighbours are listed, so longer bonds may be left out."], "caution": "Some of these results are doubtful; see the notes after them.", "structure": {"cell": {"a": 5.666}, "sites": [["Ga", "4a", 0, 0, 0], ["As", "4c", 0.25, 0.25, 0.25]], "relaxed_in": "r²SCAN", "starting_structure": "a measured one from the Crystallography Open Database"}, "values": {"host_band_gap_eV": 1.35, "stable_charges": [0, -1, -2], "further_charges_may_be_stable": true, "transition_levels": [{"charges": "0/-1", "above_valence_band_eV": 0.2, "below_conduction_band_eV": 1.15}, {"charges": "-1/-2", "above_valence_band_eV": 0.56, "below_conduction_band_eV": 0.8}], "formation_energy_with_fermi_level_at_valence_band_top_eV": {"0": 1.33, "-1": 1.53, "-2": 2.09}, "formation_energy_with_fermi_level_in_mid_gap_eV": 0.74, "growth_for_these_energies": {"favours_the_defect": "most", "chemical_potentials_from_elements_at_0_K_eV": {"Cu": 0.0, "Ga": -0.9}, "in_equilibrium_with": ["elemental Cu", "solid CuAs₁₀ (structure by analogy)"]}, "unpaired_electrons": {"0": 0, "-1": 1, "-2": 0}}, "measured": ["Measured on GaAs (F-43m): defect level above the valence band 0.47 eV (for Cu, acceptor, deep, one of two levels).", "Measured on GaAs (F-43m): defect level above the valence band 0.45 eV (for Cu, Cu-related acceptor, site assignment uncertain).", "Measured on GaAs (F-43m): defect level above the valence band 0.14 eV (for Cu, acceptor, second of five levels).", "Measured on GaAs (F-43m): defect level above the valence band 0.47 eV (for Cu, double acceptor, second ionization level).", "Measured on GaAs (zincblende, F-43m): defect level above the valence band 0.44 eV (for Cu, acceptor).", "Measured on GaAs (F-43m): defect level above the valence band 0.44 eV (for Cu, deep acceptor).", "Measured on GaAs (F-43m): defect level above the valence band 0.15 eV (for Cu, double acceptor, first ionization level).", "Measured on GaAs (F-43m): defect level above the valence band 0.24 eV (for Cu, acceptor, one of five levels).", "Measured on GaAs (F-43m): defect level above the valence band 0.44 eV (for Cu, substitutional, double acceptor, second acceptor level (Cu2-)).", "Measured on GaAs (F-43m): defect level above the valence band 0.44 eV (for Cu, second acceptor level, Cu2-, substitutional)."], "ground_state": {"method": "r²SCAN", "program": "our DFT code", "energy_above_hull_meV_per_atom": 0, "magnetic_order": "none"}, "notes_on_the_results": {"notes": ["Charges from 0 to −4 were calculated, in a supercell of 54 atoms whose images lie 12.0 Å apart. There, at one mean-value k-point, away from Γ, VASP relaxed 13 defect structures with PBEsol, and then, with r²SCAN, the best at each charge that the defect held. A relaxation stops, often at its first step in the second functional, once it is predicted to gain under 4 meV more in the first or 8 meV in the second, and that gain is counted. One that runs out of steps may have up to 50 meV left. The size correction (after Kumagai and Oba) uses a static permittivity of 13.6.", "Aligned by the mean electrostatic potential, HSE06's valence-band top lies 0.16 eV below r²SCAN's, and its conduction-band bottom 0.25 eV above r²SCAN's, whose gap is 0.94 eV with the supercell's settings. Unless it is said below, a deep level stays put while those edges move, so its depth changes by that edge's shift.", "With r²SCAN, VASP also relaxed the states that are stable or nearly so in a larger supercell, of 128 atoms whose images lie 16.0 Å apart, and corrected them likewise. That changed their energies by +0.13 eV at 0, +0.08 eV at −1 and −0.01 eV at −2. The results include those changes, while the structures, the relaxation that follows a capture and any other state's energy are the first cell's. Counting from the valence-band top, the first cell alone gave (0/−1) at 0.25 eV; (−1/−2) at 0.64 eV.", "At a charge of 0 and −1 the hole has a wide orbital made of the band's own states, so that hole's energy is counted from the valence-band top, and moves with it from r²SCAN to HSE06.", "At a charge of −2, it has 4 As at 2.35 Å, where Ga had 4 As at 2.45 Å. At a charge of −1, with one unpaired electron and 51% of the atoms' spin on one Cu and two As, it has 4 As at 2.35 to 2.37 Å, where Ga had 4 As at 2.45 Å. At a charge of 0, it has 4 As at 2.34 to 2.38 Å, where Ga had 4 As at 2.45 Å.", "The following capture's numbers are only for information, and aren't settled, since a carrier has a wide orbital, which so small a cell confines. At a charge of −1 the defect can capture an electron from the conduction-band bottom, which frees 0.80 eV. The atoms then move, by 1.2 amu^½ Å in mass-weighted distance, and give 0.11 eV to phonons, so the emission peaks at 0.68 eV. Of that relaxation, 0.03 eV is the correction for the cell's size, mostly for the ions' polarisation beyond it. The motion and its forces are only those within the cell. They relax too little within the cell for the phonons' energy to be told from noise, but by a classical estimate the band is 0.18 eV wide at half its height at 300 K. As it came, that energy is 25 meV, for a Huang–Rhys factor of 4.5, which is only for information. The two states' parabolas cross 1.0 eV up, which is the classical barrier to capture without light. Any error in HSE06's gap passes into these energies.", "Where Cu has a partly filled d or f shell, its levels are less sure, since r²SCAN misplaces such a shell. No run was made at a positive charge, since the search stops where PBEsol shows no level of the defect's own for more holes, so such a state isn't ruled out.", "With the Fermi level less than 0.31 eV below the conduction-band bottom its energy is below zero, so it would form until it had pushed the Fermi level back.", "The remaining notes are on the crystal's structure and ground state.", "At its size, the gap in r²SCAN is typically 20 to 40% too narrow, by our tests, and can be under half the real one."]}, "run_times": {"this_property": ["Our DFT code, r²SCAN single point (2 atoms, 6×6×6 k-mesh): 3 s on 4 vCPUs (AMD EPYC).", "Our DFT code, HSE06 single point with band energies (2 atoms, 7×7×7 k-mesh, bands at 1 k-point): 8 s on 16 vCPUs (AMD EPYC).", "Our DFT code, r²SCAN single point with band energies (2 atoms, 7×7×7 k-mesh, bands at 4 k-points): 4 s on 4 vCPUs (AMD EPYC).", "Our DFT code, r²SCAN DFPT Γ-point phonons, permittivity and Born charges with their ground state (2 atoms, 8×8×8 k-mesh, 8×8×8 k-mesh for the density and further k-points of its own for the field's response): 16 s on 4 vCPUs (Intel Xeon).", "pydefect, finite-size charge corrections, 19 runs: 2 to 4 s each on 4 vCPUs (AMD EPYC), summing to 55 s.", "Its runs, timed or not, include those on the perfect crystal, and any on an element, but not those behind its hull of competing phases."]}}